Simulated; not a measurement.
{"step": "CH3NCH2* → CH3NCH* + H*", "face": "ε-TaN(10-11)", "about": "Part of a network of reactions for the thermal atomic layer deposition of TaN on itself. The slab was cut from the crystal at rev-vdW-DF2's lattice (a = 5.210, c = 2.913 Å), and is 9.2 Å thick, with its lowest 58% of atoms held and N outermost. In rev-vdW-DF2 it had the lowest surface energy of 12 endings with the film's own formula, of 4 low-index faces that aren't polar, each in its smallest cell. In rev-vdW-DF2's tests of this slab with Cl, CO and an adatom, a finer k-mesh than the energies' moved an energy of adsorption by up to 0.02 eV (0.7%), a wider cell (where the site was the same) by 0.006 eV (0.3%), and more held layers by 0.03 eV (1.1%), where the percentages are of those energies' mean size. Vibrations are taken on a rigid slab, so by the reduced mass the stretch of a bond to one of its N, other than H's, can be a quarter or more too low. The film is taken to be this form of the crystal, though it may grow in another, or be amorphous.", "method": "Plane-wave PAW DFT in our DFT code. rev-vdW-DF2 made the structures and vibrations, from starts that learned potentials proposed, and r²SCAN+rVV10, optB88-vdW and RPBE are single points on those structures. optB88-vdW is close kin to rev-vdW-DF2, so their agreement shows little, and RPBE has no dispersion, so it binds large fragments too weakly. A star marks what is adsorbed. Each fragment is alone in its cell on a clean face, where a film that grows is crowded and rough. Energies are electronic, with no zero-point energy unless they say so. The slab is Ta48N48, with its lowest 56 atoms held, in a cell of 1.12 nm² by 25 Å, with a dipole correction. Its k-mesh is 2×2 shifted for structures and 3×3 shifted for energies, which are extrapolated from a Gaussian smearing of 0.2 eV. Each energy had a search for lower electronic states. rev-vdW-DF2's also tested for a magnet, and the other methods have spin only where it found one. Wavenumbers are with the slab held still, so by the reduced mass the stretch of a bond to one of its atoms is too low, by up to about half where that atom is much the lighter. Reactants and products are each at their lowest found, and apart, from runs that aren't among those timed here. Free molecules and solids were relaxed in rev-vdW-DF2 too, in cells and meshes of their own, and each method has one cutoff for them and the slab. Atoms count as bonded within 1.22 times the sum of their covalent radii plus 0.1 Å, and hollows of different stacking aren't told apart.", "search": "The learned potential PET-MAD began 18 scans and 40 guesses with the bonds half made, and refined the lowest, which it also tried at 24 other places. Another learned potential climbed from 32 copies of the lowest tops. DFT tried 3 of the lowest paths, and a lower one may exist. Moves between sites and conformers are taken to be faster than the step. One calculator jumped between all these structures, which is the likely cause of any warning on its trajectory's energy.", "known_errors": ["Against 15 barriers of small molecules on Ru, Rh, Ir and NiAl, derived from measurements (three are those of functionals that match molecular beams, one of them RPBE), the mean absolute error was 0.41 eV (46% of the mean size) in rev-vdW-DF2, 0.50 (55%) in r²SCAN+rVV10, 0.35 (39%) in optB88-vdW and 0.16 (18%) in RPBE. On average rev-vdW-DF2 put the 7 from the gas 0.56 eV (77%) too low, the 5 splittings on the surface 0.29 eV (31%) too low and the 3 recombinations 0.28 eV (22%) too high. In rev-vdW-DF2, 29 differences between them of over 0.2 eV (0.87 on average) were 58% off, and 86% had the right sign. So rev-vdW-DF2 missed our pass mark (0.2 eV and 25%, with differences under 50% off and 85% right in sign). RPBE met it. Trends between faces are barely tested. No measured case had a halogen, a precursor or a large ligand, or was on Mo or a silicide.", "A random 162 steps were searched again on PET-MAD alone, about three times as hard and from another seed. In rev-vdW-DF2 its top was over 0.1 eV lower (about 14% of a typical barrier) in 24, and that much higher in 11. Only 10 of the lower ones were converged saddles that lead to the products, and those were at most 0.5 eV lower.", "As a test of the program alone, VASP made r²SCAN+rVV10 single points on the same structures for 1099 steps of smaller fragments without spin. Its barriers differed from our DFT code's by a mean 0.004 eV (0.6% of their mean size), and by at most 0.03."], "outcome": "The top is a saddle that was converged on DFT's forces, with a negative curvature along its mode. DFT relaxations from its two sides gave the structures before and after it. Those could stop at 0.05 eV/Å, so either may be a shelf and no true minimum.", "top_above_the_reactants_eV": {"rev-vdW-DF2": 0.47, "r²SCAN+rVV10": 0.53, "optB88-vdW": 0.47, "RPBE": 0.62, "range": "0.15 eV, 29% of their mean size (0.06 eV without RPBE)"}, "top_above_the_free_molecule_eV": {"rev-vdW-DF2": -2.78, "r²SCAN+rVV10": -3.05, "optB88-vdW": -2.79, "RPBE": -1.57, "range": "1.48 eV, 58% of their mean size (0.27 eV without RPBE)", "signs": "agree"}, "reaction_energy_eV": {"rev-vdW-DF2": -0.72, "r²SCAN+rVV10": -0.78, "optB88-vdW": -0.72, "RPBE": -0.63, "range": "0.15 eV, 21% of their mean size (0.06 eV without RPBE)", "signs": "agree"}, "rates": {"about": "By transition-state theory, at kT/h over the highest in free energy of the top and the two sides, with no tunnelling, diffusion or count of equivalent paths. Where two fragments meet, a constant is per site, and is to be multiplied by both coverages. The adsorbate's atoms vibrate harmonically on a rigid slab, with imaginary modes and those under 50 cm⁻¹ raised to that, which understates the entropy of what is loosely bound.", "°C": [200, 300, 400], "forward": {"rev-vdW-DF2_zero_point_change_to_the_top_eV": -0.12, "rev-vdW-DF2_prefactor_over_the_top_at_300_°C_per_s": "4.7e+12", "log10_rate_constant_per_s": {"rev-vdW-DF2": [8.9, 9.6, 10.1], "r²SCAN+rVV10": [8.3, 9.1, 9.7], "optB88-vdW": [8.9, 9.6, 10.1], "RPBE": [7.4, 8.3, 9.0], "range": [1.5, 1.3, 1.1], "range_without_RPBE": [0.6, 0.5, 0.4]}}, "backward": {"rev-vdW-DF2_zero_point_change_to_the_top_eV": -0.03, "rev-vdW-DF2_prefactor_over_the_top_at_300_°C_per_s": "6.7e+12", "log10_rate_constant_per_s": {"rev-vdW-DF2": [0.4, 2.6, 4.1], "r²SCAN+rVV10": [-0.8, 1.6, 3.3], "optB88-vdW": [0.4, 2.6, 4.1], "RPBE": [-0.2, 2.1, 3.8], "range": [1.2, 1.0, 0.8], "range_without_RPBE": [1.2, 1.0, 0.8]}}, "from_the_gas": {"about": "Of an ideal gas that is trapped at every collision, and then either leaves or takes this step, on 15 sites a nm².", "collisions_per_site_and_s_at_10_Pa": [12000.0, 11000.0, 10000.0], "log10_chance_per_collision": {"rev-vdW-DF2": [0.0, 0.0, 0.0], "r²SCAN+rVV10": [0.0, 0.0, 0.0], "optB88-vdW": [0.0, 0.0, 0.0], "RPBE": [0.0, 0.0, 0.0], "range": [0.0, 0.0, 0.0], "range_without_RPBE": [0.0, 0.0, 0.0]}}}, "in_rev-vdW-DF2": {"apart": {"CH3NCH2*": "C to 2 Ta; N to 2 Ta", "CH3NCH*": "C to 3 Ta; N to 2 Ta", "H*": "H to 2 Ta"}, "along_the_path": {"before": {"eV_against_the_top_on_the_structures_mesh": -0.41, "parting_C1–H2_Å": 1.14, "bonded": "C to 2 Ta; N to 2 Ta"}, "top": {"eV_against_the_top_on_the_structures_mesh": 0.0, "parting_C1–H2_Å": 1.7, "bonded": "C to 2 Ta; H to 1 Ta; N to 2 Ta"}, "after": {"eV_against_the_top_on_the_structures_mesh": -0.38, "parting_C1–H2_Å": 2.86, "bonded": "C to 3 Ta; H to 1 Ta; N to 2 Ta"}}, "at_the_top": {"bonds_to_the_slab_Å": {"C1–Ta(s)": [2.28, 2.33], "H2–Ta(s)": [1.86], "N4–Ta(s)": [2.16, 2.19]}, "own_bonds_Å": {"C1–H3": 1.1, "C1–N4": 1.41, "N4–C5": 1.47, "C5–H6": 1.1, "C5–H7": 1.1, "C5–H8": 1.1}, "bader_charge_e": -1.17, "bader_charges_e": {"C1": -0.12, "H2": -0.27, "H3": 0.05, "N4": -1.21, "C5": 0.33, "H6": 0.01, "H7": 0.02, "H8": 0.02}, "work_function_eV": {"clean": 4.28, "with_it": 4.04}, "d_band_centre_of_the_bonded_atoms_when_clean_eV": 0.94, "largest_move_of_a_slab_atom_Å": 0.18, "wavenumbers_cm-1": "735i 157 166 193 304 321 401 512 597 778 919 1014 1083 1087 1166 1218 1390 1419 1436 1592 2922 2964 2988 3018", "structure_Å": "C1 0.00 0.00 0.85; H2 -0.21 1.65 1.21; H3 -0.30 -0.20 1.89; N4 1.39 0.10 0.66; C5 2.21 0.18 1.87; H6 3.25 0.44 1.62; H7 1.81 0.95 2.55; H8 2.22 -0.80 2.37; Ta(s) -1.42 -0.75 -0.76; Ta(s) 0.63 1.83 -0.44; Ta(s) 1.99 -0.81 -1.21"}}, "notes": ["No barrier was sought between the gas and its adsorbed state."], "run_times": ["a search for a fragment's poses with the learned potential PET-MAD (104 atoms): 801 s on 16 vCPUs (Intel Xeon).", "a search for a step's saddles with the learned potential PET-MAD (104 atoms): 564 s on 16 vCPUs (Intel Xeon).", "rev-vdW-DF2 search for a saddle and its ends in our DFT code, with the learned potential PET-MAD choosing the steps (104 atoms): 2,715 s on 16 vCPUs (Intel Xeon).", "rev-vdW-DF2 relaxation of a slab in our DFT code (96 atoms): 72 s on 16 vCPUs (AMD EPYC).", "rev-vdW-DF2 single point on a slab in our DFT code, with a search for lower electronic states, 3 runs (96 to 104 atoms): 51 to 1,101 s each on 16 vCPUs (Intel Xeon).", "r²SCAN+rVV10 single point on a slab in our DFT code, with a search for lower electronic states, 2 runs (96 to 104 atoms): 373 to 514 s each on 16 vCPUs (AMD EPYC, Intel Xeon).", "optB88-vdW single point on a slab in our DFT code, with a search for lower electronic states, 2 runs (96 to 104 atoms): 78 to 97 s each on 16 vCPUs (AMD EPYC).", "RPBE single point on a slab in our DFT code, with a search for lower electronic states, 2 runs (96 to 104 atoms): 110 to 153 s each on 16 vCPUs (Intel Xeon).", "searches for saddles and their ends with a learned potential, and not DFT (104 atoms): 18 s on one shared H100.", "rev-vdW-DF2 force constants of an adsorbate by finite differences in our DFT code, 2 runs (104 atoms): 616 to 848 s each on 16 vCPUs (AMD EPYC, Intel Xeon)."]}